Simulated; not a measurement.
{"formula": "Si2CN4", "space_group": "Aea2", "property": "a dopant's or impurity's charge states, levels and formation energy", "of": {"defect": "Al on C's site"}, "series": ["Guests on C's site in Si2CN4 (Aea2)", "Al on C's site in different crystals"], "results": {"r²SCAN": {"method": {"name": "r²SCAN supercell at one k-point, searched from several starting structures in PBEsol, corrected for its size, and set against HSE06's band edges, with the energies of the states that are stable or nearly so from a larger supercell of 168 atoms", "program": "VASP 6.6.1 for the supercells and the alignment of the band edges, and our DFT code for the host's permittivities, gap in HSE06 and competing phases, with our own scripts for the search, the relaxations and the size correction", "known_error": "As it's run here, 23 levels of single acceptors were 0.20 eV from measured ones on average, or 48% of their mean depth, and mostly too deep. It gave no value for 1 more, which may be the harder ones. The tests of the method as it's run here weren't blind: the calculation, and our rules for which values count, were refined after results on those cases had been seen, though nothing was fitted to them. With earlier builds and no larger supercell, a blind test missed our pass mark on 15 acceptors, whose depths were 0.20 eV from measured ones on average (75% of the mean depth), and mostly too large. Formation energies were checked only for 8 interstitial 3d metals in Si, and were 0.43 eV (16%) from measured ones on average, and mostly too low.", "formation_energies": "They are VASP's, all shifted by under 0.01 eV, which is our DFT code's difference from it on single points at a charge of −1, each with its own elements. That is because VASP's PAW files here are lighter."}, "values": {"host_band_gap_in_HSE06_eV": 5.77, "stable_charges": [3, 1, 0, -1, -3], "transition_levels": [{"charges": "+3/+1", "above_valence_band_eV": 1.12, "below_conduction_band_eV": 4.65}, {"charges": "+1/0", "above_valence_band_eV": 1.33, "below_conduction_band_eV": 4.44}, {"charges": "0/-1", "above_valence_band_eV": 2.37, "below_conduction_band_eV": 3.41}, {"charges": "-1/-3", "above_valence_band_eV": 4.53, "below_conduction_band_eV": 1.24}], "formation_energy_with_fermi_level_at_valence_band_top_eV": {"+3": 1.96, "+2": 3.32, "+1": 4.21, "0": 5.54, "-1": 7.91, "-2": 12.58, "-3": 16.96}, "formation_energy_with_fermi_level_in_mid_gap_eV": 5.02, "growth_for_these_energies": {"chemical_potentials_from_elements_at_0_K_eV": {"Al": -3.26, "C": 0.0}, "in_equilibrium_with": ["the phases into which the crystal would decompose, in its place", "elemental C", "solid AlN from the Materials Project"]}, "unpaired_electrons": {"+3": 0, "+1": 2, "0": 1, "-1": 0, "-3": 0}, "capture_of_a_carrier": {"charge_before": 0, "captures": "electron", "zero_phonon_line_eV": 3.41, "relaxation_energy_eV": 0.8, "mean_phonon_energy_meV": 83, "huang_rhys_factor": null, "classical_barrier_to_nonradiative_capture_eV": 2.11, "emission_peak_if_radiative_eV": 2.6, "emission_width_at_300_K_eV": 0.63}}, "bader_charges": {"method": "Bader's partition of r²SCAN's density in our DFT code, on VASP's structures and spins, in units of e. They are usually much smaller than formal charges.", "by_the_cell's_charge": {"+3": {"guest": 2.52, "atom_that_it_replaces": 1.94, "nearest_neighbours": [{"element": "N", "count": 6, "mean_charge": -1.59, "in_the_perfect_crystal": -1.91}]}, "+1": {"guest": 2.47, "atom_that_it_replaces": 1.94, "nearest_neighbours": [{"element": "N", "count": 3, "mean_charge": -1.75, "in_the_perfect_crystal": -1.81}]}, "0": {"guest": 2.45, "atom_that_it_replaces": 1.94, "nearest_neighbours": [{"element": "N", "count": 3, "mean_charge": -1.95, "in_the_perfect_crystal": -1.81}]}, "−1": {"guest": 2.35, "atom_that_it_replaces": 1.94, "nearest_neighbours": [{"element": "N", "count": 2, "mean_charge": -2.33, "in_the_perfect_crystal": -1.81}]}, "−3": {"guest": 2.37, "atom_that_it_replaces": 1.94, "nearest_neighbours": [{"element": "C", "count": 1, "mean_charge": 0.64, "in_the_perfect_crystal": 1.94}, {"element": "N", "count": 2, "mean_charge": -2.35, "in_the_perfect_crystal": -1.81}]}}}, "second_code": {"method": "Our DFT code repeated the stable states in r²SCAN as single points on VASP's structures and spins, with its own PAW files and its own energies of the elements. It then searched each for a lower electronic state, with the spin free and the atoms held. The structures, the band edges, any change in a larger supercell and any hydrogen-like estimate are taken from the first calculation, so those aren't checked.", "levels_above_valence_band": {"(+3/+1)": {"VASP_eV": 1.12, "dft_eV": 1.16, "difference_as_percent_of_the_gap": 0.7}, "(+1/0)": {"VASP_eV": 1.33, "dft_eV": 1.3, "difference_as_percent_of_the_gap": -0.5}, "(0/−1)": {"VASP_eV": 2.37, "dft_eV": 2.33, "difference_as_percent_of_the_gap": -0.7}, "(−1/−3)": {"VASP_eV": 4.53, "dft_eV": 4.55, "difference_as_percent_of_the_gap": 0.3}}, "formation_energy_from_the_elements_in_mid_gap": {"VASP_eV": 1.76, "dft_eV": 1.76, "difference_as_percent": 0.0}, "search_by_charge": {"+3": "It found no state more than 0.05 eV lower.", "+1": "It found no state more than 0.05 eV lower.", "0": "It found no state more than 0.05 eV lower.", "−1": "It found no state more than 0.05 eV lower.", "−3": "It found no state more than 0.05 eV lower."}}, "g0w0": {"method": "Our DFT code ran G₀W₀ from r²SCAN, without spin–orbit coupling, on the host's own cell, with a k-mesh of 3×3×3, and on the defect's closed shells, with the supercell's 84 sites and one k-point. A closed shell's quasiparticle gives the level with the atoms held, and our own code corrects that for the cell's size, taking its charge as a point. VASP's energy of the relaxation that follows is added where an electron leaves, and subtracted where one arrives. A level that takes several electrons at once is the mean of its steps. These levels weren't converged in the cell's size or checked against measurements, and a d or f level can depend strongly on the functional from which G₀W₀ starts.", "host's_gap_eV": 7.07, "levels": {"(0/−1)": {"r²SCAN's_level_as_percent_of_HSE06's_gap": 41, "G₀W₀'s_level_above_its_valence_band_eV": 2.71, "as_percent_of_its_gap": 38, "steps": [{"from_charge": -1, "to_charge": 0, "G₀W₀'s_level_with_the_atoms_held_eV": 1.36, "r²SCAN's_relaxation_energy_eV": 1.29, "change_in_a_larger_supercell_eV": 0.06}]}, "(−1/−3)": {"r²SCAN's_level_as_percent_of_HSE06's_gap": 78, "G₀W₀'s_level_above_its_valence_band_eV": 5.25, "as_percent_of_its_gap": 74, "steps": [{"from_charge": -1, "to_charge": -2, "G₀W₀'s_level_with_the_atoms_held_eV": 7.36, "r²SCAN's_relaxation_energy_eV": 1.83, "change_in_a_larger_supercell_eV": -0.01}, {"from_charge": -3, "to_charge": -2, "G₀W₀'s_level_with_the_atoms_held_eV": 4.04, "r²SCAN's_relaxation_energy_eV": 0.91, "change_in_a_larger_supercell_eV": 0.04}]}}}}, "HSE06": {"method": {"name": "HSE06 supercell at one k-point, with the atoms relaxed from where r²SCAN left them after a search in PBEsol, and corrected for its size, with r²SCAN's changes of energy in a larger supercell of 168 atoms", "program": "Our DFT code, after the semilocal runs in VASP 6.6.1, with our own scripts for the search, the relaxations and the size correction", "known_error": "As it's run here, 22 levels of single acceptors were 0.12 eV from measured ones on average, or 29% of their mean depth. It gave no value for 2 more, which may be the harder ones. The tests of the method as it's run here weren't blind: the calculation, and our rules for which values count, were refined after results on those cases had been seen, though nothing was fitted to them."}, "values": {"host_band_gap_eV": 5.78, "stable_charges": [3, 0, -1, -3], "further_charges_may_be_stable": true, "transition_levels": [{"charges": "+3/0", "above_valence_band_eV": 1.32, "below_conduction_band_eV": 4.46}, {"charges": "0/-1", "above_valence_band_eV": 2.15, "below_conduction_band_eV": 3.63}, {"charges": "-1/-3", "above_valence_band_eV": 4.52, "below_conduction_band_eV": 1.26}], "capture_of_a_carrier": {"charge_before": 0, "captures": "electron", "zero_phonon_line_eV": 3.63, "relaxation_energy_eV": 1.05, "mean_phonon_energy_meV": 82, "huang_rhys_factor": null, "classical_barrier_to_nonradiative_capture_eV": 1.6, "emission_peak_if_radiative_eV": 2.58, "emission_width_at_300_K_eV": 0.72}}}, "DD-RSH-CAM": {"method": {"name": "DD-RSH-CAM supercell at one k-point, with the atoms relaxed from where r²SCAN left them after a search in PBEsol, and also from where the other hybrid did, and corrected for its size, with r²SCAN's changes of energy in a larger supercell of 168 atoms", "program": "Our DFT code, after the semilocal runs in VASP 6.6.1, with our own scripts for the search, the relaxations and the size correction", "known_error": "As it's run here, 20 levels of single acceptors were 0.53 eV from measured ones on average, or 122% of their mean depth, and mostly too deep. We count that as a miss. It gave no value for 4 more, which may be the harder ones. The tests of the method as it's run here weren't blind: the calculation, and our rules for which values count, were refined after results on those cases had been seen, though nothing was fitted to them."}, "values": {"host_band_gap_eV": 7.46, "stable_charges": [3, 1, 0, -1, -3], "transition_levels": [{"charges": "+3/+1", "above_valence_band_eV": 2.11, "below_conduction_band_eV": 5.35}, {"charges": "+1/0", "above_valence_band_eV": 2.43, "below_conduction_band_eV": 5.03}, {"charges": "0/-1", "above_valence_band_eV": 3.14, "below_conduction_band_eV": 4.32}, {"charges": "-1/-3", "above_valence_band_eV": 5.58, "below_conduction_band_eV": 1.88}], "capture_of_a_carrier": {"charge_before": 0, "captures": "electron", "zero_phonon_line_eV": 4.32, "relaxation_energy_eV": 1.31, "mean_phonon_energy_meV": 80, "huang_rhys_factor": null, "classical_barrier_to_nonradiative_capture_eV": 1.72, "emission_peak_if_radiative_eV": 3.01, "emission_width_at_300_K_eV": 0.8}}}}, "agreement": "The functionals r²SCAN, HSE06 and DD-RSH-CAM agree that this defect can turn positive (a donor level) or negative (an acceptor level), but not on its charges: in r²SCAN and DD-RSH-CAM it is stable at a charge of +3, +1, 0, −1 and −3; in HSE06 at +3, 0, −1 and −3. A level counts here however deep it is, and needn't dope the crystal. Further charges may be stable in HSE06. Of the levels that can be compared, (+1/0) differs most: r²SCAN and DD-RSH-CAM put it 23% and 33% of the way up their gaps, and differ by 10% of the gap. These results aren't independent: the hybrids start from r²SCAN's structures and spins, or from each other's, and try no other charge, and r²SCAN takes HSE06's band edges.", "formation_energy_from_the_elements_in_mid_gap": {"about": "The guest comes from its element at 0 K, and any atom that it replaces returns to its own, so no compound limits their chemical potentials. The Fermi level is in the middle of HSE06's gap, and each method has its own lowest charge there. The elements have r²SCAN's structures and magnetic orders in each method, but for weak moments and moves worth under 0.05 eV, and any change that r²SCAN found in a larger supercell is added in each. Unless it's noted otherwise, the r²SCAN and rev-vdW-DF2 values are VASP's, shifted by our DFT code's difference from it on single points in r²SCAN. The HSE06 value comes from the same code and supercells as its levels, with no dispersion forces. The rev-vdW-DF2 value comes from single points in VASP on r²SCAN's structures and spins, at each charge within 0.5 eV of the lowest in r²SCAN. HSE06's and rev-vdW-DF2's formation energies haven't been checked against measurements.", "r²SCAN": {"program": "VASP, shifted towards our DFT code", "charge": -1, "energy_eV": 1.76}, "HSE06": {"program": "our DFT code", "charge": -1, "energy_eV": 1.97, "by_charge_with_fermi_level_at_valence_band_top_eV": {"+3": -1.26, "0": 2.7, "−1": 4.86, "−3": 13.9}}, "rev-vdW-DF2": {"program": "VASP, shifted towards our DFT code", "charge": -1, "energy_eV": 1.62}, "agreement": {"on_the_sign": "they agree", "spread_eV": 0.35, "spread_as_percent_of_the_mean_size": 20}}, "explaining_quantities": {"about": "These are for the first supercell, and the charges that came out stable, except those whose energy is only an estimate. Each functional relaxes from the last one's structure, and stops once it's predicted to gain under 8 meV more (16 in r²SCAN, after its first step), so distances may be a few hundredths of an Å off its own minimum, or still the last one's. One k-point can split bonds that should be equal, by as much as 6% for a soft centre in a narrow gap, and so a splitting of that size doesn't show a real distortion. A guest's move off its site may be false too. Orbitals are Kohn–Sham ones at the supercell's one k-point, which misses the band edges, and count from that functional's own valence-band top with no correction for the cell's charge, so they aren't transition levels. The nearest atoms needn't all be bonded.", "host_band_edges_on_r²SCAN's_structure_with_the_mean_potentials_aligned": {"r²SCAN": {"valence_band_top_eV": 0.0, "conduction_band_bottom_eV": 4.94}, "HSE06": {"valence_band_top_eV": -0.61, "conduction_band_bottom_eV": 5.17}}, "host_static_permittivity_in_r²SCAN_principal_values": [5.0, 5.1, 8.9], "r²SCAN": {"moments_and_shares": "within VASP's atomic spheres", "nearest_atoms_of_the_replaced_atom_Å": {"N": [1.21, 1.21]}, "by_charge": {"+3": {"nearest_atoms_Å": {"N": [1.9, 1.97, 2.03, 2.03, 2.07, 2.1]}, "guest_off_its_site_Å": 2.87, "largest_move_of_a_host_atom_Å": 1.59, "the_cell's_moment_μB": 0, "highest_filled_orbital": {"eV": 1.12, "percent_on_the_guest": 5}, "lowest_empty_orbital": {"eV": 2.66, "percent_on_the_guest": 0}}, "+1": {"nearest_atoms_Å": {"N": [1.74, 1.76, 1.93]}, "guest_off_its_site_Å": 0.99, "largest_move_of_a_host_atom_Å": 0.85, "the_cell's_moment_μB": 2, "moment_on_the_guest_μB": -0.02, "highest_filled_orbital": {"eV": -0.02, "percent_on_the_guest": 0}, "lowest_empty_orbital": {"eV": 1.21, "percent_on_the_guest": 3}}, "0": {"nearest_atoms_Å": {"N": [1.72, 1.72, 2.0]}, "guest_off_its_site_Å": 0.97, "largest_move_of_a_host_atom_Å": 0.82, "the_cell's_moment_μB": 1, "moment_on_the_guest_μB": -0.02, "highest_filled_orbital": {"eV": 0.84, "percent_on_the_guest": 4}, "lowest_empty_orbital": {"eV": 1.61, "percent_on_the_guest": 1}}, "-1": {"nearest_atoms_Å": {"N": [1.66, 1.66]}, "guest_off_its_site_Å": 0.05, "largest_move_of_a_host_atom_Å": 0.68, "the_cell's_moment_μB": 0, "highest_filled_orbital": {"eV": 0.73, "percent_on_the_guest": 3}, "lowest_empty_orbital": {"eV": 4.88, "percent_on_the_guest": 15}}, "-3": {"nearest_atoms_Å": {"N": [1.72, 1.82], "C": [2.06]}, "guest_off_its_site_Å": 1.04, "largest_move_of_a_host_atom_Å": 1.09, "the_cell's_moment_μB": 0, "highest_filled_orbital": {"eV": 2.23, "percent_on_the_guest": 8}, "lowest_empty_orbital": {"eV": 4.9, "percent_on_the_guest": 6}}}}, "HSE06": {"moments_and_shares": "Hirshfeld's and Voronoi's, in our DFT code", "nearest_atoms_of_the_replaced_atom_Å": {"N": [1.2, 1.2]}, "by_charge": {"+3": {"nearest_atoms_Å": {"N": [1.9, 1.97, 2.02, 2.03, 2.06, 2.12]}, "guest_off_its_site_Å": 2.87, "largest_move_of_a_host_atom_Å": 1.61, "the_cell's_moment_μB": 0, "highest_filled_orbital": {"eV": 1.28, "percent_on_the_guest": 9}, "lowest_empty_orbital": {"eV": 4.13, "percent_on_the_guest": 2}}, "0": {"nearest_atoms_Å": {"N": [1.69, 1.75, 2.0]}, "guest_off_its_site_Å": 0.99, "largest_move_of_a_host_atom_Å": 0.78, "the_cell's_moment_μB": 1, "moment_on_the_guest_μB": 0.04, "highest_filled_orbital": {"eV": 1.04, "percent_on_the_guest": 8}, "lowest_empty_orbital": {"eV": 2.61, "percent_on_the_guest": 4}}, "-1": {"nearest_atoms_Å": {"N": [1.66, 1.66]}, "guest_off_its_site_Å": 0.06, "largest_move_of_a_host_atom_Å": 0.68, "the_cell's_moment_μB": 0, "highest_filled_orbital": {"eV": 0.72, "percent_on_the_guest": 5}, "lowest_empty_orbital": {"eV": 5.77, "percent_on_the_guest": 34}}, "-3": {"nearest_atoms_Å": {"N": [1.72, 1.82], "C": [2.06]}, "guest_off_its_site_Å": 1.05, "largest_move_of_a_host_atom_Å": 1.09, "the_cell's_moment_μB": 0, "highest_filled_orbital": {"eV": 2.26, "percent_on_the_guest": 10}, "lowest_empty_orbital": {"eV": 5.81, "percent_on_the_guest": 10}}}}, "DD-RSH-CAM": {"moments_and_shares": "Hirshfeld's and Voronoi's, in our DFT code", "nearest_atoms_of_the_replaced_atom_Å": {"N": [1.19, 1.19]}, "by_charge": {"+3": {"nearest_atoms_Å": {"N": [1.89, 1.95, 2.02, 2.03, 2.05, 2.16]}, "guest_off_its_site_Å": 2.88, "largest_move_of_a_host_atom_Å": 1.67, "the_cell's_moment_μB": 0, "highest_filled_orbital": {"eV": 1.39, "percent_on_the_guest": 9}, "lowest_empty_orbital": {"eV": 6.21, "percent_on_the_guest": 2}}, "+1": {"nearest_atoms_Å": {"N": [1.75, 1.75, 1.93]}, "guest_off_its_site_Å": 1.02, "largest_move_of_a_host_atom_Å": 0.79, "the_cell's_moment_μB": 2, "moment_on_the_guest_μB": 0.11, "highest_filled_orbital": {"eV": -0.05, "percent_on_the_guest": 0}, "lowest_empty_orbital": {"eV": 4.2, "percent_on_the_guest": 10}}, "0": {"nearest_atoms_Å": {"N": [1.66, 1.76, 2.01]}, "guest_off_its_site_Å": 1.0, "largest_move_of_a_host_atom_Å": 0.73, "the_cell's_moment_μB": 1, "moment_on_the_guest_μB": 0.04, "highest_filled_orbital": {"eV": 1.12, "percent_on_the_guest": 7}, "lowest_empty_orbital": {"eV": 4.8, "percent_on_the_guest": 6}}, "-1": {"nearest_atoms_Å": {"N": [1.64, 1.64]}, "guest_off_its_site_Å": 0.08, "largest_move_of_a_host_atom_Å": 0.63, "the_cell's_moment_μB": 0, "highest_filled_orbital": {"eV": 0.79, "percent_on_the_guest": 5}, "lowest_empty_orbital": {"eV": 7.33, "percent_on_the_guest": 32}}, "-3": {"nearest_atoms_Å": {"N": [1.71, 1.81], "C": [2.06]}, "guest_off_its_site_Å": 1.08, "largest_move_of_a_host_atom_Å": 1.08, "the_cell's_moment_μB": 0, "highest_filled_orbital": {"eV": 2.4, "percent_on_the_guest": 10}, "lowest_empty_orbital": {"eV": 7.44, "percent_on_the_guest": 13}}}}}, "structure": {"host": {"relaxed_in": "r²SCAN", "relaxed_by": "our DFT code", "cell": {"a": 5.467, "b": 13.926, "c": 4.85}, "sites": [["Si", "8b", 0.097, 0.2023, 0], ["C", "4a", 0, 0, 0.0491], ["N", "8b", 0.0282, 0.0856, 0.0553], ["N", "8b", 0.1257, 0.228, 0.6543]], "starting_structure": "a calculated one from the Materials Project"}, "defect_in_r²SCAN": {"supercell_vectors_Å": [[10.935, 0.0, 0.0], [5.467, -6.963, -7.274], [5.467, 6.963, -7.274]], "the_16_nearest_atoms_from_the_guest_by_charge_Å": {"+3": [["N", -1.89, -0.16, -0.09], ["N", -1.64, 1.08, -0.05], ["N", 0.19, -0.02, -2.02], ["N", 0.16, 0.07, 2.03], ["N", 0.74, -1.87, 0.46], ["N", 2.09, 0.22, -0.01], ["C", 0.07, 1.17, -2.39], ["C", 0.09, 1.26, 2.39], ["Si", 2.34, -1.52, -0.25], ["Si", 0.65, -1.6, 2.22], ["C", 2.69, 1.32, -0.01], ["Si", -0.42, -3.06, -0.22], ["Si", 0.66, -1.63, -2.61], ["N", -0.53, -2.65, -1.89], ["N", -1.93, -2.7, 0.54], ["Si", -3.05, -1.59, -0.2]], "+1": [["N", 0.46, 1.62, -0.45], ["N", 0.83, -1.26, -0.91], ["N", -1.39, -0.64, 1.18], ["C", -2.02, 0.41, 1.5], ["Si", 0.11, -2.79, -1.05], ["Si", -1.53, -2.5, 1.34], ["N", -1.44, -2.99, -0.29], ["N", -2.47, 1.48, 1.73], ["Si", 1.1, 3.1, -0.98], ["N", -0.06, -2.87, 2.16], ["N", -1.78, -0.92, -2.98], ["C", 3.3, 0.3, 1.71], ["C", -2.09, 0.25, -3.11], ["N", 3.39, -0.91, 1.72], ["N", 3.18, 1.5, 1.76], ["N", 1.28, -3.75, -0.24]], "0": [["N", 0.2, 1.61, -0.55], ["N", 0.88, -1.3, -0.7], ["N", -1.45, -0.68, 1.2], ["C", -2.09, 0.36, 1.5], ["Si", 0.1, -2.72, -1.05], ["Si", -1.58, -2.53, 1.32], ["Si", 0.97, 3.02, -0.99], ["N", -1.49, -2.98, -0.32], ["N", -2.57, 1.42, 1.73], ["N", -0.13, -2.94, 2.14], ["C", 3.27, 0.25, 1.68], ["N", 3.01, 1.43, 1.74], ["N", -1.98, -0.96, -3.11], ["C", -2.18, 0.23, -3.2], ["N", 3.51, -0.93, 1.7], ["C", 0.48, 0.27, 4.02]], "-1": [["N", -0.34, 1.62, 0.17], ["N", 0.37, -1.61, 0.15], ["Si", -0.41, -2.98, -0.25], ["Si", 0.44, 2.98, -0.24], ["N", -2.42, -1.18, -2.37], ["N", -2.46, -1.21, 2.34], ["C", -2.73, -0.03, 2.37], ["C", -2.65, 0.0, -2.47], ["N", 2.46, 1.19, -2.39], ["C", 2.76, 0.05, 2.37], ["C", 2.69, 0.01, -2.47], ["N", 2.52, 1.23, 2.36], ["N", -2.0, -3.25, 0.45], ["N", 2.03, 3.25, 0.45], ["N", -0.69, -3.29, -1.95], ["N", 0.71, 3.29, -1.95]], "-3": [["N", 0.25, -1.32, -1.08], ["N", 1.13, 1.41, -0.1], ["C", -1.7, -0.11, 1.17], ["N", -2.18, -1.3, 1.52], ["N", -2.35, 0.99, 1.5], ["Si", -0.17, -2.87, -1.22], ["Si", 1.01, 2.77, -1.07], ["Si", 2.33, 2.44, 1.03], ["N", 2.98, 0.97, 1.74], ["C", 3.19, -0.21, 1.63], ["Si", -1.82, -2.88, 1.21], ["N", -0.34, 3.73, -0.45], ["N", -1.68, -3.39, -0.45], ["N", 1.01, 3.09, 2.03], ["C", 0.43, -0.19, 3.85], ["N", -0.3, -3.38, 1.98]]}}}, "notes": {"on all the methods": ["Charges from +3 to −3 were calculated, in a supercell of 84 atoms whose images lie 10.9 Å apart. There, at one mean-value k-point, away from Γ, VASP relaxed 129 defect structures with PBEsol, and then, with r²SCAN, the best at each charge that the defect held. A relaxation stops, often at its first step in the second functional, once it is predicted to gain under 4 meV more in the first or 8 meV in the second (16 after its first step), and that gain is counted. One that runs out of steps may have up to 50 meV left. The size correction (after Kumagai and Oba) uses a static permittivity of 5.0 to 8.9 by axis. Of the structures in PBEsol, 72 began from random distortions, at charges of +2, +1, 0, −1, −2 and −3, and seven of these came to no usable end. Where PBEsol left other forms near the best there, the lowest few were relaxed in r²SCAN too. Last, eleven in PBEsol began from the best structure of a nearby charge, which led to a lower state at a charge of −2. That stage, with its finds carried to nearby charges, lowered the first supercell's own state by 2.59 eV at +3, 0.27 eV at +2, 0.17 eV at +1, 0.07 eV at −2 and 0.21 eV at −3. Since the first supercell's size can decide between close structures, one more of them, at a charge of −1, was relaxed in r²SCAN in a larger one too. No clearly lower state came of that. Afterwards the best structure was relaxed again in r²SCAN with another net moment: 0 μB at +3. Such starting structures were picked by the spins that a hybrid or a second code had found in a first pass, by close d orbitals, or by the next charge's new spin. That gave a lower state, in the first supercell by 0.28 eV at +3 (from 2 to 0 μB).", "At a charge of +3 it has moved so far that it is really an interstitial beside a vacancy.", "This Al has its usual valence at a charge of −1, so at −3 the last electrons may be trapped on the host's atoms beside it.", "This Al has no valence electron left to give once the defect's charge is −1, so at +3 the further holes are on the host's atoms.", "Only the nearest neighbours are listed, so longer bonds may be left out.", "Every value leaves out spin–orbit coupling, which in r²SCAN hardly changes the host's gap.", "The host was relaxed with its symmetry kept. On a coarser k-mesh that both codes took, VASP's gap with the supercell's PAW files differs from our DFT code's in HSE06 by +0.001 eV (+0.0%), and in DD-RSH-CAM by +0.026 eV (+0.4%).", "DD-RSH-CAM's share of exact exchange comes from the electronic permittivity in r²SCAN, and wasn't made self-consistent. Fitted to the screening in the random-phase approximation on r²SCAN's bands, its inverse range is 1.31 Å⁻¹.", "The search can still miss a lower structure. In 91 settled defects of a random sample, twelve further random starting structures at each charge that they held lowered the least energy at some Fermi level by over 0.1 eV in 11, in r²SCAN's first supercell. The median of those falls was 0.4 eV (17% of the gap), and the largest 1.9 eV. Counting unstable charges too, 27 of 424 states fell by over 0.1 eV. This record's values include no such further random structures.", "At a charge of +2, +1, −2 and −3, the search's last stage replaced its earlier state, for a gain of under 0.5 eV. That earlier state could still be the lower in a larger supercell or a hybrid.", "To scale any error here, 0.1 eV is 1.7% of this crystal's gap in HSE06. The tests and other runs of ours that the methods' notes cite mostly used earlier builds of the programs."], "on r²SCAN": ["Aligned by the mean electrostatic potential, HSE06's valence-band top lies 0.61 eV below r²SCAN's, and its conduction-band bottom 0.23 eV above r²SCAN's, whose gap is 4.94 eV with the supercell's settings. Unless it is said below, a deep level stays put while those edges move, so its depth changes by that edge's shift.", "With r²SCAN, VASP also relaxed the states that are stable or nearly so in a larger supercell, of 168 atoms whose images lie 13.9 Å apart, and corrected them likewise. That changed their energies by +0.14 eV at +3, −0.07 eV at +2, −0.07 eV at +1, −0.09 eV at 0, −0.02 eV at −1, −0.04 eV at −2 and 0.00 eV at −3. The results include those changes, while the structures and the relaxation that follows a capture are the first cell's. Any other charge takes the change of the nearest one that was repeated. Counting from the valence-band top, the first cell alone gave (+3/+1) at 1.23 eV; (+1/0) at 1.35 eV; (0/−1) at 2.30 eV; (−1/−3) at 4.51 eV. A still larger cell might move (+3/+1) by up to as much again, either way.", "The level (+3/+1) takes more than one electron at once (negative U), and there the charge +2 lies 0.23 eV higher. The level (−1/−3) takes more than one electron at once (negative U), and there the charge −2 lies 0.14 eV higher.", "At a charge of −1, it has 2 N at 1.66 Å, where C had 2 N at 1.20 Å. At a charge of 0, with one unpaired electron and 77% of the atoms' spin on two N, it has 3 N at 1.72 to 2.00 Å, where C had 2 N at 1.20 Å, and lies 1.0 Å off the site, and 2 N atoms have moved 0.6 to 0.8 Å off their sites. At a charge of +1, with two unpaired electrons and 76% of the atoms' spin on two N, it has 3 N at 1.74 to 1.93 Å, where C had 2 N at 1.20 Å, and lies 1.0 Å off the site, and one N atom has moved 0.9 Å towards the defect's site. At a charge of −3, it has 2 N at 1.72 to 1.82 Å and 1 C at 2.06 Å, where C had 2 N at 1.20 Å, and lies 1.0 Å off the site, and one N atom has moved 1.1 Å away from the defect's site. At a charge of +3, it has 6 N at 1.90 to 2.10 Å, where C had 2 N at 1.20 Å, and lies 2.9 Å off the site, and one N atom has moved 1.6 Å off its site, and two N have formed a bond of 1.27 Å.", "By these energies the crystal can't form from N₂ at 1000 K and 1 bar (−1.03 eV for N), so, of the growths that its competing phases allow, the one that needs the least of that gas is taken, whether or not it is the best. These energies put the crystal 82 meV per atom above its competing phases of other formulas, so it is taken as level with them, which narrows the chemical potentials' range or fixes them.", "At a charge of 0 the defect can capture an electron from the conduction-band bottom, which frees 3.41 eV. The atoms then move, by 6.8 amu^½ Å in mass-weighted distance, and give 0.80 eV to phonons, so the emission peaks at 2.60 eV. Of that relaxation, 0.32 eV is the correction for the cell's size, mostly for the ions' polarisation beyond it. The motion and its forces are only those within the cell. By the forces that set off that motion, the phonons' mean energy is 83 meV. That makes the band 0.61 eV wide at half its height in the cold, and 0.63 eV at 300 K. The two states' parabolas cross 2.1 eV up, which is the classical barrier to capture without light. Any error in HSE06's gap passes into these energies. Stiff modes rule the phonons' mean energy, and far softer ones the atoms' motion, so that Huang–Rhys factor can't be trusted. The electron is taken from its band's edge, though by this method it first traps itself in this crystal, by 1.38 eV, which would lower the zero-phonon line by as much. In our tests of an earlier version of this method in GaN, emission peaks were 0.15 to 0.9 eV too low, or 4 to 26% of its gap.", "With the Fermi level less than 0.12 eV below the conduction-band bottom its energy is below zero, so it would form until it had pushed the Fermi level back. No growth is in equilibrium with so unstable a crystal. ", "The supercell's shape and volume were held, and the strain around this Al reaches its images, so the formation energies may be too high or too low.", "The size correction reaches 2.4 eV in the first supercell, so the energy at a charge of +3 and −3 is less sure. By this method, the last electron at a charge of −3 is bound hardly more deeply, if at all, than one that traps itself in the perfect crystal, which gains 1.38 eV with its self-interaction avoided. So it may belong or pass to the host, and that charge may not be stable. HSE06 often makes so wide a gap too narrow, by a few tenths of an eV or, in the widest, by over 2 eV, so levels may lie further from one edge or both than is given, and one just inside the true gap may be missed. The edges' error also passes into the formation energies of charged states, and of those with a shallow or localised carrier.", "The chemical potentials rest on energies at 0 K in r²SCAN, by our DFT code, of the elements, the host and any competing phases, each relaxed within its symmetry and searched for lower magnetic states in small cells. Those phases were picked from lists of known and predicted crystals by earlier calculations and learned potentials' estimates, so one may have been missed. Unmeasured cells that seem to be only the host with a little of the guest weren't counted.", "The formation energy depends only on the difference between the two chemical potentials, and other pairs may give the same."], "on HSE06": ["Our DFT code then relaxed the perfect cell and nine of the defect's structures in HSE06, on the same lattice. The perfect cell's atoms moved by up to 0.01 Å, which gained 0.07 eV, and the defect's structures were given the same moves beforehand. The valence-band top and the gap of 5.78 eV are HSE06's by our DFT code for the crystal's own cell, whose atoms were relaxed likewise, but on a k-mesh and with its symmetry kept. That widened the gap by 0.01 eV.", "At each structure's end our DFT code searched for a lower electronic state, with the net spin free. The atoms were held in that search, so it can miss a state that is lower only once they have moved. For the states that count it found none more than 0.03 eV lower.", "With r²SCAN, VASP also relaxed the states that are stable or nearly so in a larger supercell, of 168 atoms whose images lie 13.9 Å apart, and corrected them likewise. That changed their energies by +0.14 eV at +3, −0.07 eV at +2, −0.07 eV at +1, −0.09 eV at 0, −0.02 eV at −1, −0.04 eV at −2 and 0.00 eV at −3. HSE06 wasn't run in that cell, and its energies at those charges are given the same changes. A still larger cell might move a level by up to as much again, either way. Any other charge takes the change of the nearest one that was repeated.", "As the Fermi level rises through the gap, the defect's charge goes from +3 to 0, then −1, then −3. (+3/0) lies 1.32 eV above the valence-band top and 4.46 eV below the conduction-band bottom. It takes more than one electron at once (negative U), and there the charge +2 lies 0.30 eV higher and +1 lies 0.03 eV higher. (0/−1) lies 2.15 eV above the valence-band top and 3.63 eV below the conduction-band bottom. (−1/−3) lies 4.52 eV above the valence-band top and 1.26 eV below the conduction-band bottom. It takes more than one electron at once (negative U), and there the charge −2 lies 0.28 eV higher.", "Counting from the valence-band top, the study from r²SCAN's energies, in HSE06's gap of 5.77 eV on r²SCAN's structure, has (+3/+1) at 1.12 eV; (+1/0) at 1.33 eV; (0/−1) at 2.36 eV; (−1/−3) at 4.53 eV.", "At a charge of −1, it has 2 N at 1.66 Å, where C had 2 N at 1.20 Å. At a charge of 0, with one unpaired electron and 66% of the atoms' spin on one N, it has 3 N at 1.69 to 2.00 Å, where C had 2 N at 1.20 Å, and lies 1.0 Å off the site, and 2 N atoms have moved 0.6 to 0.8 Å off their sites. At a charge of −3, it has 2 N at 1.72 to 1.82 Å and 1 C at 2.06 Å, where C had 2 N at 1.20 Å, and lies 1.1 Å off the site, and one N atom has moved 1.1 Å away from the defect's site. At a charge of +3, it has 6 N at 1.90 to 2.12 Å, where C had 2 N at 1.20 Å, and lies 2.9 Å off the site, and one N atom has moved 1.6 Å off its site, and two N have formed a bond of 1.24 Å.", "The defect's own relaxation in HSE06 gained 0.05 eV at +3, 0.03 eV at +2, 0.02 eV at +1, 0.06 eV at 0, 0.01 eV at −1, 0.02 eV at −2 and 0.03 eV at −3.", "At a charge of 0 the defect can capture an electron from the conduction-band bottom, which frees 3.63 eV. The atoms then move, by 6.7 amu^½ Å in mass-weighted distance, and give 1.05 eV to phonons, so the emission peaks at 2.58 eV. Of that relaxation, 0.33 eV is the correction for the cell's size, mostly for the ions' polarisation beyond it. The motion and its forces are only those within the cell. By the forces that set off that motion, the phonons' mean energy is 82 meV. That makes the band 0.69 eV wide at half its height in the cold, and 0.72 eV at 300 K. The two states' parabolas cross 1.6 eV up, which is the classical barrier to capture without light. Any error in HSE06's gap passes into these energies. Stiff modes rule the phonons' mean energy, and far softer ones the atoms' motion, so that Huang–Rhys factor can't be trusted. This hybrid's light, as it's calculated here, wasn't checked against measurement.", "In the study in r²SCAN, the last electron at a charge of −3 is bound hardly more deeply, if at all, than one that traps itself in the perfect crystal, which gains 1.38 eV with its self-interaction avoided. So it may belong or pass to the host, and that charge may not be stable. HSE06 often makes so wide a gap too narrow, by a few tenths of an eV or, in the widest, by over 2 eV, so levels may lie further from one edge or both than is given, and one just inside the true gap may be missed.", "The search can miss holes that are trapped on separate anions, and the hybrid was given a further start for them only where its notes say so, on one choice of atoms. So a state with several holes may lie lower than any here, by some tenths of an eV or more, which would move or add levels on the valence band's side."], "on DD-RSH-CAM": ["Our DFT code then relaxed the perfect cell and ten of the defect's structures in DD-RSH-CAM, on the same lattice. The perfect cell's atoms moved by up to 0.05 Å, which gained 0.35 eV, and the defect's structures were given the same moves beforehand. The valence-band top and the gap of 7.46 eV are DD-RSH-CAM's by our DFT code for the crystal's own cell, whose atoms were relaxed likewise, but on a k-mesh and with its symmetry kept. That widened the gap by 0.04 eV. DD-RSH-CAM's share of exact exchange falls from 100% at short range to 30% at long range, which is the inverse of the crystal's electronic permittivity, and is half way between at 0.4 Å.", "At each structure's end our DFT code searched for a lower electronic state, with the net spin free. The atoms were held in that search, so it can miss a state that is lower only once they have moved. For the states that count it found none more than 0.03 eV lower.", "At a charge of +2 the defect was also relaxed from the structure and spin that it has in HSE06, which gave no clearly lower state that it holds tightly.", "With r²SCAN, VASP also relaxed the states that are stable or nearly so in a larger supercell, of 168 atoms whose images lie 13.9 Å apart, and corrected them likewise. That changed their energies by +0.14 eV at +3, −0.07 eV at +2, −0.07 eV at +1, −0.09 eV at 0, −0.02 eV at −1, −0.04 eV at −2 and 0.00 eV at −3. DD-RSH-CAM wasn't run in that cell, and its energies at those charges are given the same changes. A still larger cell might move a level by up to as much again, either way. Any other charge takes the change of the nearest one that was repeated.", "As the Fermi level rises through the gap, the defect's charge goes from +3 to +1, then 0, then −1, then −3. (+3/+1) lies 2.11 eV above the valence-band top and 5.35 eV below the conduction-band bottom. It takes more than one electron at once (negative U), and there the charge +2 lies 0.71 eV higher. (+1/0) lies 2.43 eV above the valence-band top and 5.03 eV below the conduction-band bottom. (0/−1) lies 3.14 eV above the valence-band top and 4.32 eV below the conduction-band bottom. (−1/−3) lies 5.58 eV above the valence-band top and 1.88 eV below the conduction-band bottom. It takes more than one electron at once (negative U), and there the charge −2 lies 0.34 eV higher.", "Counting from the valence-band top, the study from r²SCAN's energies, in HSE06's gap of 5.8 eV, has (+3/+1) at 1.12 eV; (+1/0) at 1.33 eV; (0/−1) at 2.36 eV; (−1/−3) at 4.53 eV. That puts (+3/+1) 4.65 eV, (+1/0) 4.44 eV, (0/−1) 3.41 eV and (−1/−3) 1.24 eV below HSE06's conduction-band bottom.", "At a charge of −1, it has 2 N at 1.64 Å, where C had 2 N at 1.19 Å. At a charge of 0, with one unpaired electron and 77% of the atoms' spin on one N, it has 3 N at 1.66 to 2.01 Å, where C had 2 N at 1.19 Å, and lies 1.0 Å off the site, and one N atom has moved 0.7 Å towards the defect's site. At a charge of +1, with two unpaired electrons and 78% of the atoms' spin on two N, it has 3 N at 1.75 to 1.93 Å, where C had 2 N at 1.19 Å, and lies 1.0 Å off the site, and one N atom has moved 0.8 Å towards the defect's site. At a charge of −3, it has 2 N at 1.71 to 1.81 Å and 1 C at 2.06 Å, where C had 2 N at 1.19 Å, and lies 1.1 Å off the site, and one N atom has moved 1.1 Å away from the defect's site. At a charge of +3, it has 6 N at 1.89 to 2.16 Å, where C had 2 N at 1.19 Å, and lies 2.9 Å off the site, and one N atom has moved 1.7 Å off its site, and two N have formed a bond of 1.23 Å.", "The defect's own relaxation in DD-RSH-CAM gained 0.28 eV at +3, 0.44 eV at +2, 0.15 eV at +1, 0.36 eV at 0, 0.10 eV at −1, 0.15 eV at −2 and 0.18 eV at −3.", "At a charge of 0 the defect can capture an electron from the conduction-band bottom, which frees 4.32 eV. The atoms then move, by 6.4 amu^½ Å in mass-weighted distance, and give 1.31 eV to phonons, so the emission peaks at 3.01 eV. Of that relaxation, 0.33 eV is the correction for the cell's size, mostly for the ions' polarisation beyond it. The motion and its forces are only those within the cell. By the forces that set off that motion, the phonons' mean energy is 80 meV. That makes the band 0.76 eV wide at half its height in the cold, and 0.80 eV at 300 K. The two states' parabolas cross 1.7 eV up, which is the classical barrier to capture without light. Any error in DD-RSH-CAM's gap passes into these energies. Stiff modes rule the phonons' mean energy, and far softer ones the atoms' motion, so that Huang–Rhys factor can't be trusted. This hybrid's light, as it's calculated here, wasn't checked against measurement.", "In the study in r²SCAN, the last electron at a charge of −3 is bound hardly more deeply, if at all, than one that traps itself in the perfect crystal, which gains 1.38 eV with its self-interaction avoided. So it may belong or pass to the host, and that charge may not be stable.", "The search can miss holes that are trapped on separate anions, and the hybrid was given a further start for them only where its notes say so, on one choice of atoms. So a state with several holes may lie lower than any here, by some tenths of an eV or more, which would move or add levels on the valence band's side."]}, "run_times": ["HSE06 single point, with a search for lower states, in our DFT code, 2 runs (84 atoms): 96 to 339 s each on 8 vCPUs (AMD EPYC, Intel Xeon).", "HSE06 relaxation, with a search for lower states, in our DFT code, 10 runs (84 atoms): 338 to 1,972 s each on 8 vCPUs (AMD EPYC, Intel Xeon).", "HSE06 band edges of the host in our DFT code (14 atoms): 15 s on 16 vCPUs (AMD EPYC).", "HSE06 relaxation of the host's own cell in our DFT code (14 atoms): 46 s on 8 vCPUs (Intel Xeon).", "HSE06 band edges of the host in our DFT code (14 atoms): 40 s on 8 vCPUs (AMD EPYC).", "DD-RSH-CAM single point, with a search for lower states, in our DFT code, 2 runs (84 atoms): 168 to 1,640 s each on 8 vCPUs (AMD EPYC, Intel Xeon).", "DD-RSH-CAM relaxation, with a search for lower states, in our DFT code, 12 runs (84 atoms): 675 to 3,512 s each on 8 vCPUs (AMD EPYC, Intel Xeon).", "DD-RSH-CAM band edges of the host in our DFT code (14 atoms): 22 s on 16 vCPUs (AMD EPYC).", "DD-RSH-CAM relaxation of the host's own cell in our DFT code (14 atoms): 86 s on 8 vCPUs (AMD EPYC).", "DD-RSH-CAM band edges of the host in our DFT code (14 atoms): 120 s on 8 vCPUs (Intel Xeon).", "HSE06 single point of a reference in our DFT code, 2 runs (1 to 4 atoms): 12 to 26 s each on 8 vCPUs (AMD EPYC).", "r²SCAN single point, with a search for lower states, in our DFT code, 6 runs (84 atoms): 43 to 367 s each on 8 vCPUs (AMD EPYC, Intel Xeon).", "r²SCAN single point of a reference in our DFT code, 2 runs (1 to 4 atoms): 3 to 4 s each on 8 vCPUs (AMD EPYC).", "G₀W₀ of the host in our DFT code (14 atoms): 20 s on 16 vCPUs (Intel Xeon).", "G₀W₀ of a doped supercell in our DFT code, 2 runs (84 atoms): 49 to 89 s each on 16 vCPUs (AMD EPYC, Intel Xeon)."]}